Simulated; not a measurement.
{"formula": "Ba4SrO5", "space_group": "I4/m", "property": "band gap under pressure", "method": {"name": "r²SCAN, from cells of slightly less and more volume with the shape and atoms relaxed, at 0 K", "program": "dft", "known_error": "In our tests of r²SCAN on nine mostly stiff crystals without moments, the gap's dE/d ln V was on average 1.0 eV from the measured one and its dE/dP 7 meV per GPa, though a soft crystal's error per GPa can be many times that."}, "notes": ["The remaining notes are on the crystal's structure and ground state.", "The gap in r²SCAN is typically 20 to 30% too narrow, by our tests."], "structure": {"cell": {"a": 8.648, "c": 5.472}, "sites": [["Ba", "8h", 0.2024, 0.3985, 0], ["Sr", "2a", 0, 0, 0], ["O", "2b", 0, 0, 0.5], ["O", "8h", 0.0953, 0.7137, 0]], "relaxed_in": "r²SCAN", "starting_structure": "a calculated one from the Alexandria database"}, "values": {"gap_slope_with_pressure_meV_per_GPa": -39.1, "gap_slope_with_log_volume_eV": 3.03, "least_direct_gap_slope_with_log_volume_eV": 3.03, "hydrostatic_bulk_modulus_GPa": 77.6}, "ground_state": {"method": "r²SCAN", "program": "dft", "energy_above_hull_meV_per_atom": 15, "band_gap_eV": 2.53, "magnetic_order": "none"}, "notes_on_the_results": {"notes": ["With 2% less and more volume (steps of 0.02 in ln V), and the shape and atoms relaxed, the pressure changes by +1.62 and −1.48 GPa, which is a bulk modulus of 77.6 GPa. Each 1% of volume changes a by 0.33% and c by 0.34%.", "The r²SCAN gap changes by −63 meV when squeezed and by +58 meV when stretched, so dE/d ln V is 3.03 eV and dE/dP is −39.1 meV per GPa.", "The gap stays direct, so the least direct gap has nearly the same slope."]}, "run_times": {"this_property": ["r²SCAN relaxation in a fixed cell, 5 runs (10 atoms, 180 k-points): from 6 s (1 step) to 11 s (4 steps) on 16 vCPUs (AMD EPYC), summing to 39 s.", "r²SCAN single point with band energies, 3 runs (10 atoms, 45 k-points, bands at 26 k-points): 8 to 10 s each on 4 vCPUs (AMD EPYC), summing to 27 s.", "Together these used 12 vCPU-minutes."]}}